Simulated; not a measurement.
{"formula": "Ti5VIr2", "space_group": "P-4m2", "property": "orbital make-up of the electronic states", "method": {"name": "r²SCAN, with Löwdin's projections of the states", "program": "our DFT code", "known_error": "In our tests on 61 crystals, our DFT code and VASP agreed within 0.05 eV on a centre and 1 point on a share nine times in ten, but another choice of orbitals often changes a share by 10 to 60% of itself, and typically moves a centre by 0.1 eV, or by 0.3 for an early metal's d and 0.7 for a metal's p."}, "notes": ["Our DFT code projects the states on free atoms' orbitals, made orthogonal by Löwdin's method, and our own script averages over energy, so counts and shares are approximate.", "A shell's centre is the mean energy of the middle 80% of its filled states, over all its element's atoms, and its marks are the means around their 10% and 90% points. Its count includes its share of the bonds, so a formally empty shell has one too.", "Energies are from the Fermi level, and states are counted down to −12 eV, or −17 for Ti 3d and V 3d. A shell may have gaps between its marks, so its centre is a mean and needn't be a level. Weight in a distant band can pull a mark far out, and the centre too.", "Densities of states are of both spins, and are converged to about 5%, except beside narrow peaks and in dips. Those at the Fermi level are averaged over about 0.1 eV, so beside a steep edge they take in its tail.", "The rest of the states lies in shells that aren't named, such as most elements' outer s, or in no orbital, as between the atoms. Most metals' empty p shells aren't projected on, so their neighbours' counts and shares take in part of that weight.", "These states are calculated without spin–orbit coupling, which would split Ir 5d.", "The remaining notes are on the crystal's structure and ground state.", "r²SCAN can give a metal moments that are too large, or that the real one lacks, and can choose the wrong order."], "values": {"filled_shells": {"Ti 3d": {"electrons_per_atom": 2.9, "centre_eV": -1.55, "lower_mark_eV": -4.0, "upper_mark_eV": -0.3}, "V 3d": {"electrons_per_atom": 3.9, "centre_eV": -1.45, "lower_mark_eV": -3.8, "upper_mark_eV": -0.3}, "Ir 5d": {"electrons_per_atom": 7.9, "centre_eV": -3.26, "lower_mark_eV": -4.1, "upper_mark_eV": -1.8}}, "states_at_the_fermi_level_per_eV_per_atom": 0.81, "mean_states_per_eV_per_atom_in_ranges_from_the_fermi_level": {"−1.5 to 0 eV": 1.24, "−0.3 to 0 eV": 1.02, "0 to 0.3 eV": 0.83, "0 to 1.5 eV": 0.92}, "shares_at_the_fermi_level_percent": {"Ti 3d": 63, "V 3d": 14, "Ir 5d": 8, "the rest": 14}, "states_at_the_fermi_level_per_eV_per_atom_of_its_element": {"Ti 3d": 0.82, "V 3d": 0.92, "Ir 5d": 0.26}}, "structure": {"cell": {"a": 4.99, "c": 4.905}, "sites": [["Ti", "1a", 0, 0, 0], ["Ti", "4k", 0.2493, 0.5, 0.2506], ["V", "1d", 0, 0, 0.5], ["Ir", "2g", 0, 0.5, 0.7475]], "relaxed_in": "r²SCAN", "starting_structure": "a calculated one from the Open Quantum Materials Database"}, "ground_state": {"method": "r²SCAN", "program": "our DFT code", "energy_above_hull_meV_per_atom": 38, "magnetic_order": "antiferromagnetic"}, "notes_on_the_results": {"notes": ["Within 1.5 eV of the Fermi level the density of states, per eV and atom and averaged over about 0.1 eV, is highest (1.90) at −0.75 eV. It stays above half of that from −1.18 to −0.12 eV. Within 1.5 eV of the Fermi level it is lowest (0.28) at the lower end of that range."]}, "run_times": {"this_property": ["Our DFT code, r²SCAN single point with density of states (16 atoms, 196 k-points, 1,183-point k-mesh for the density of states, spin-polarised): 2.6 min on 16 vCPUs (AMD EPYC)."]}}